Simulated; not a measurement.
{"formula": "Ca3Pd2", "space_group": "R-3", "property": "relaxed structure and formation energy", "method": {"name": "r²SCAN", "program": "dft", "known_error": "On alloys and other crystals with few anions or none in our tests, it missed measured formation enthalpies by 0.05 eV per atom and volumes by 1.5% on average."}, "notes": ["A learned potential took the relaxation's first steps, and DFT finished it. No distortion of lower symmetry was looked for, except any that an order of spins or orbitals brings, so the crystal may be unstable against one.", "The hull is built from a list of measured and predicted phases of these elements, in the same method. Most of those were relaxed by a learned potential and then loosely by DFT, which in a few left the potential's cell as it was.", "In our tests the cohesive energies of 22 transition metals missed by 0.4 eV per atom on average, and a compound carries its elements' errors in proportion.", "The states at the Fermi level are averaged over about 0.1 eV.", "A label such as Ca1 counts that element's sites, in the structure's order.", "The formation energy is relative to fcc Ca and fcc Pd (ferromagnetic in r²SCAN, unlike the real metal; the moments lower it by about 10 meV per atom).", "Our list of phases has no other structure of this formula, so none was compared."], "values": {"formation_energy_eV_per_atom": -0.621, "energy_above_hull_meV_per_atom": 0, "cohesive_energy_eV_per_atom": 3.51, "band_gap_eV": 0.0, "states_at_fermi_level_per_eV_per_atom": 0.37, "unenhanced_sommerfeld_coefficient_mJ_per_K2_per_mol_of_atoms": 0.88, "density_g_per_cm3": 4.28, "volume_Å3_per_atom": 25.86, "magnetic_order": "none", "dimensions_of_bonding": 3, "is_polar": false, "nearest_neighbours_Å": {"Pd–Pd": 2.85, "Ca–Pd": 2.92}, "neighbours": {"Ca1": "6 Pd at 3.08 Å and 8 Ca (2 at 3.44 and 6 at 3.53 Å)", "Ca2": "6 Pd (3 at 2.92 and 3 at 3.10 Å) and 4 Ca (1 at 3.44 and 3 at 3.57 Å)", "Ca3": "5 Pd at 2.98 to 3.37 Å and 3 Ca (1 at 3.53, 1 at 3.57 and 1 at 3.71 Å)", "Pd": "1 Pd at 2.85 Å and 8 Ca at 2.92 to 3.37 Å"}, "lowest_mixture_of_other_formulas": [{"formula": "Ca5Pd3", "space_group": "I4/mcm", "share_of_atoms": 0.533, "formation_energy_eV_per_atom": -0.58, "structure_is_by_analogy": true}, {"formula": "Ca4Pd3", "space_group": "C2/c", "share_of_atoms": 0.467, "formation_energy_eV_per_atom": -0.63, "structure_is_by_analogy": true}], "energy_above_that_mixture_meV_per_atom": -18}, "structure": {"cell": {"a": 8.92, "c": 16.885}, "sites": [["Ca", "3a", 0, 0, 0], ["Ca", "6c", 0, 0, 0.2036], ["Ca", "18f", 0.0118, 0.2616, 0.5933], ["Pd", "18f", 0.0212, 0.6094, 0.5657]], "relaxed_in": "r²SCAN", "before_relaxation": {"source": "a calculated one from the Materials Project", "space_group": "R-3", "cell": {"a": 8.94, "c": 16.911}, "sites": [["Ca", "3a", 0, 0, 0], ["Ca", "6c", 0, 0, 0.2039], ["Ca", "18f", 0.0117, 0.2617, 0.5934], ["Pd", "18f", 0.0211, 0.6091, 0.5658]]}}, "notes_on_the_results": {"notes": ["The relaxed crystal is itself among the listed phases, one from the Materials Project, and the Materials Project or the COD lists a sample in its space group.", "No lower state came from starting with parallel spins."]}, "run_times": {"relaxation_and_ground_state": ["r²SCAN single point, 2 runs (15 atoms): 25 s (3×3×3 k-mesh, spin-polarised) and 33 s (80 k-points, light settings) on 4 vCPUs.", "r²SCAN single point, 3 runs (15 atoms): from 11 s (324 k-points) to 39 s (80 k-points, spin-polarised, light settings) on 16 vCPUs (AMD EPYC), summing to 66 s.", "r²SCAN relaxation (15 atoms, 5×5×5 k-mesh, 6 steps): 33 s on 16 vCPUs (AMD EPYC).", "r²SCAN single point with band energies (15 atoms, 5×5×5 k-mesh, bands at 112 k-points): 17 s on 16 vCPUs (AMD EPYC).", "Together these used 35 vCPU-minutes."]}}